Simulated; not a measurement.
{"formula": "KCdSb", "space_group": "P4/nmm", "property": "Seebeck coefficient against doping and temperature", "of": {"carriers": "electrons"}, "method": {"name": "Boltzmann equation at a constant relaxation time, on HSE06's bands with spin–orbit coupling, as our own script fitted them to its levels and r²SCAN's", "program": "The DFT code and BoltzTraP2 26.3.1", "known_error": "In our tests on five undoped semimetals at 300 K, it had the wrong sign in two, and missed the measured coefficients by 8 to 79 μV/K, while it gave another, Fe₂VAl, a false gap of about 1 eV. In later tests with the DFT code on ScAs and WSi₂, whose bands overlap by over 1 eV, it had the right signs, and missed their small coefficients by up to 7 μV/K. In our tests on 16 doped crystals with gaps under 1 eV in r²SCAN, it missed 66 measured coefficients by 20 μV/K in the median, and nine in ten by under 70. Our checks add no k-points between the lines that a note describes, so a value can occasionally be off by several times what they show, above all where many bands cross near an edge, as in a supercell."}, "notes": ["The undoped values hang on the gap, and the coefficient above all on the assumption that electrons and holes have the same relaxation time.", "Each mass is that of one parabolic band with as many electrons and the same conductivity or Seebeck coefficient. Those are of the electrons alone, and count the undoped crystal's own among them.", "While one sign of carrier conducts, the coefficient depends on how the relaxation time changes with energy, and not on its length. The second set of values has scattering in proportion to the density of states, which in doped crystals missed measurements by more, nearly always falling short, and sometimes had the wrong sign.", "The highest power factor is sought among the dopings of 10¹⁷ to 10²¹ per cm³ that give the coefficient the carriers' own sign, and leave the Fermi level within 0.5 eV of the gap.", "Doping only moves the Fermi level in the static crystal's bands, which is crude at 10²¹ per cm³. Phonon drag and polarons are left out, and whether the crystal can be so doped or so heated isn't calculated.", "The remaining notes are on the crystal's structure and ground state.", "A real form can lie above another if it is made at high pressure or temperature. DFT can also misrank two forms, as r²SCAN puts rutile above anatase, and hcp Co above bcc."], "caution": "Some of these results are doubtful; see the notes after them.", "values": {"net_doping_per_cm3": [1e+18, 1e+19, 1e+20, 1e+21], "seebeck_coefficient_microvolt_per_K": {"300 K": [-243, -192, -47, null], "600 K": [-96, -163, -86, null], "900 K": [-73, -101, -110, null]}, "seebeck_coefficient_with_scattering_by_density_of_states_microvolt_per_K": {"300 K": [-263, -152, -40, null], "600 K": [-174, -182, -73, null], "900 K": [-155, -158, -95, null]}, "seebeck_coefficient_by_axis_microvolt_per_K": {"a": {"300 K": [-242, -193, -47, null], "600 K": [-95, -163, -86, null], "900 K": [-73, -101, -110, null]}, "c": {"300 K": [-277, null, null, null], "600 K": [null, null, null, null], "900 K": [null, null, null, null]}}, "conductivity_over_relaxation_time_1e18_per_ohm_m_s": {"300 K": [0.23, 1.5, 13, null], "600 K": [1.6, 2.2, 13, null], "900 K": [4.0, 4.3, 12, null]}, "conductivity_over_relaxation_time_by_axis_1e18_per_ohm_m_s": {"a": {"300 K": [0.34, 2.2, 20, null], "600 K": [2.4, 3.2, 19, null], "900 K": [5.9, 6.5, 19, null]}, "c": {"300 K": [0.0072, null, null, null], "600 K": [null, null, null, null], "900 K": [null, null, null, null]}}, "undoped_seebeck_coefficient_microvolt_per_K": {"300 K": -99, "600 K": -83, "900 K": -70}, "undoped_seebeck_coefficient_with_scattering_by_density_of_states_microvolt_per_K": {"300 K": -225, "600 K": -170, "900 K": -154}, "undoped_seebeck_coefficient_by_axis_microvolt_per_K": {"a": {"300 K": -97, "600 K": -83, "900 K": -69}, "c": {"300 K": null, "600 K": null, "900 K": null}}, "undoped_conductivity_over_relaxation_time_1e18_per_ohm_m_s": {"300 K": 0.16, "600 K": 1.5, "900 K": 3.9}, "undoped_conductivity_over_relaxation_time_by_axis_1e18_per_ohm_m_s": {"a": {"300 K": 0.24, "600 K": 2.3, "900 K": 5.9}, "c": {"300 K": null, "600 K": null, "900 K": null}}, "undoped_carriers_of_each_sign_per_cm3": {"300 K": 7.2e+17, "600 K": 7.6e+18, "900 K": 2.1e+19}, "fermi_level_above_the_conduction_band_bottom_eV": {"300 K": [-0.04, 0.02, 0.18, null], "600 K": [-0.04, 0.0, 0.18, null], "900 K": [-0.02, 0.0, 0.17, null]}, "conductivity_mass_in_electron_masses": {"300 K": [0.19, 0.19, 0.22, null], "600 K": [0.2, 0.21, 0.22, null], "900 K": [0.22, 0.22, 0.23, null]}, "seebeck_mass_in_electron_masses": {"300 K": [0.42, 0.42, 0.34, null], "600 K": [0.39, 0.39, 0.33, null], "900 K": [0.35, 0.35, 0.31, null]}, "highest_power_factor_over_relaxation_time_1e10_W_per_m_K2_s": {"300 K": 5.9, "600 K": 12, "900 K": 15}, "doping_at_that_power_factor_per_cm3": {"300 K": 2e+19, "600 K": 5e+19, "900 K": 8e+19}, "seebeck_coefficient_at_that_power_factor_microvolt_per_K": {"300 K": -141, "600 K": -136, "900 K": -119}, "gap_of_these_bands_eV": 0.14}, "structure": {"origin_choice": 2, "cell": {"a": 4.786, "c": 8.218}, "sites": [["K", "2c", 0.25, 0.25, 0.3431], ["Cd", "2a", 0.75, 0.25, 0], ["Sb", "2c", 0.25, 0.25, 0.7877]], "relaxed_in": "r²SCAN+rVV10", "starting_structure": "a calculated one from the Materials Project"}, "ground_state": {"method": "r²SCAN+rVV10", "program": "dft", "energy_above_hull_meV_per_atom": 6, "magnetic_order": "none"}, "notes_on_the_results": {"notes": ["The bands are r²SCAN's, corrected by a fit to HSE06's own levels at 54 k-points. Near the edges the fit misses a point that is left out of it by about 3 meV, on average.", "The bands have a gap of 0.14 eV, against a gap of 0.01 eV in r²SCAN with spin–orbit coupling. A narrow gap or an overlap can change much with the method, and these results with it. HSE06 was made self-consistent on a thin k-mesh, which can widen a narrow gap by about 0.05 eV.", "Within 0.3 eV of their bottom, the conduction bands have minima at Γ (one valley).", "The sums count the calculated bands' states within 1.2 eV of the band edges, with BoltzTraP2's limit on the Fermi function's argument (fd._FD_XMAX) set to 60. For the second set, our script finds the mean squared velocity at each energy in bins of 0.005 meV, on up to eight randomly shifted k-meshes.", "BoltzTraP2 interpolated the bands from 249 k-points that symmetry leaves distinct, and misses further points near the edges by about 1 meV. The crystal's lattice planes lie up to 8.2 Å apart, so each k-point near a band edge was put on a line of 12 across the zone, at right angles to those planes. As a check, the sums were repeated with lines of half as many, and with a Fourier series that is smoother from one line to the next, and on a coarser mesh of the interpolated bands, each time with other random shifts. That changes the given tables of Seebeck coefficients and conductivities by 3% or less, with a coefficient's size taken as at least 86 μV/K and at most 500. The values along an axis are null wherever it conducts under 2% as well as the best, since the fit's errors of a few meV can exceed the bands' own dispersion along it.", "The undoped crystal's own electrons and holes change the coefficient by 10 μV/K or more up to 10¹⁸ per cm³ at 300 K, up to 10¹⁹ at 600 K and up to 10¹⁹ at 900 K, and the second set's often at heavier doping and lower temperature too. Those values hang on the gap, and on giving electrons and holes the same relaxation time.", "A Seebeck coefficient is also null where the Fermi level would lie over 0.5 eV beyond the gap, which wasn't calculated.", "The values without an axis are for grains of all orientations side by side. It can conduct under 5% as well along c as it does at best, so the coefficient there is of little use, and a few carriers of the other sign can set it.", "The remaining notes are on the crystal's structure and ground state.", "The crystal lies 6 meV per atom above another structure of this formula, one built by analogy with a form of NaCdSb, in space group Pnma.", "In r²SCAN+rVV10, a gap as narrow as this crystal's is often half the real one, or less."]}, "run_times": {"this_property": ["r²SCAN single point, 2 runs (6 atoms): 9 s (75 k-points) and 17 s (486 k-points) on 4 vCPUs.", "r²SCAN single point with band energies, 4 runs (6 atoms, 256 k-points): from 11 s (bands at 4 k-points) to 20 s (bands at 126 k-points) on 4 vCPUs (AMD EPYC), summing to 58 s.", "r²SCAN+SOC single point with band energies, 6 runs (6 atoms, 294 k-points): from 9 s (bands at 6 k-points) to 23 s (bands at 67 k-points) on 16 vCPUs (Intel Xeon), summing to 95 s.", "Gaussian-process model of a hybrid's correction to the bands, 3 runs: 1 to 2 s each on 4 vCPUs (AMD EPYC), summing to 5 s.", "HSE06+SOC single point with band energies, 2 runs (6 atoms, 18 k-points, light settings): 2.2 min (bands at 20 k-points) and 2.7 min (bands at 28 k-points) on 16 vCPUs (Intel Xeon).", "r²SCAN+SOC single point with band energies (6 atoms, 294 k-points, bands at 74 k-points): 15 s on 16 vCPUs (Intel Xeon).", "BoltzTraP2, band interpolation and Boltzmann transport, 4 runs (6 atoms, 5 bands): from 10 s to 23 s (both of those: 249 irreducible k-points) on 4 vCPUs (AMD EPYC), summing to 61 s.", "BoltzTraP2, band interpolation and search for valleys (6 atoms, 5 bands, 181 irreducible k-points): 9 s on 4 vCPUs (AMD EPYC).", "Together these used 2.0 vCPU-hours."]}}